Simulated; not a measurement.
{"material": "amorphous SiO₂/largely crystalline HfO₂ with an oxide layer of 75% Ge and 25% Pr", "family": "dipole layers between amorphous silica and largely crystalline hafnia", "design": {"dopant": "Ge", "codopant": "Pr", "share": 25}, "added_cations_1e14_per_cm2": {"Ge": 5.44, "Pr": 1.81}, "method": "Learned potentials made this structure. NEP89 quenched the two films, and PET-MAD relaxed them, and then, with every mass set to 25 u, melted the middle of the stack at 5000 K, held it at 3200 K for 4.5 ps, cooled it to 1400 K in 9 ps and then to 100 K, and relaxed it. r²SCAN in our DFT code at 500 eV (PAW, Γ point, dipole correction) then relaxed it for up to 12 steps, towards 0.12 eV/Å. Atoms tagged 0 stayed where the potentials put them, and those tagged 2 moved as one body. The undoped stacks' and crystalline oxides' values were calculated beforehand in our DFT code, with the same PAW files. A threshold shift is the vacuum step of a blank, which is the same stack with a layer of HfO₂, less this stack's. The learned potential is poor for open 4f shells, so it melted La in place of Pr, and only the DFT relaxation tells the two apart. There Pr is trivalent, with its 4f electrons held in the core, so their levels are left out of the gap.", "check_against_measurements": "This method missed its check: for six elements, differences between mean shifts were 0.32 V off, where 0.25 was allowed and predicting no change gives 0.44. That supports a large change's direction, and not its size. The other quantities are unchecked. No measured shift was compared for Ge. No measured shift was compared for Pr.", "limits": "There is no silicon channel, gate metal or fixed charge, and the layer was put at the interface by hand. The potentials have no explicit long-range electrostatics. PET-MAD's energies favour large dipoles more than r²SCAN's do, so it probably exaggerates differences between layers. The slab's free faces can set its gap. The melt's height is fixed by an assumed volume for each oxide, which the added thickness mostly repeats.", "note": "This is one small glass. Its step scatters from glass to glass by 0.6 to 1.2 V, depending on the layer, so only the mean of many is a prediction. A state's shares are as our DFT code divides it among the atoms, and another division would give other shares.", "caution": "Some of these results are doubtful; see the notes after them.", "zero_of_the_shifts": "The blank only adds HfO₂ to HfO₂, which should shift nothing, yet its vacuum step lies 0.26 ± 0.05 V from that of the stack with no layer, for an unknown cause. So the zero of these shifts is unsure by about that much, and those from the blank were mostly more negative than the measured ones. This layer's mean shift is negative from the blank and positive from the stack with no layer, so the calculation doesn't show which way it moves a threshold.", "threshold_shift_of_all_cells_V": {"mean": -0.194, "standard_error": 0.071, "cells": 126, "mean_from_the_stack_with_no_layer": 0.079}, "r2SCAN": {"vacuum_step_hafnia_less_silica_eV": -1.419, "slab_gap_eV": 4.137, "highest_filled_state_shares": {"O": 0.94, "Si": 0.04, "Hf": 0.0, "Pr": 0.01, "Ge": 0.0}, "lowest_empty_state_shares": {"O": 0.43, "Si": 0.0, "Hf": 0.52, "Pr": 0.01, "Ge": 0.04}, "threshold_shift_V": 0.153, "largest_force_left_eV_per_angstrom": 0.163, "dopants": {"Ge": {"effective_coordination_number": 4.07, "oxygen_bond_angstrom": 1.772, "share_of_its_oxygens_on_Si": 0.39, "share_of_its_oxygens_on_Hf": 0.57}, "Pr": {"effective_coordination_number": 5.97, "oxygen_bond_angstrom": 2.469, "share_of_its_oxygens_on_Si": 0.4, "share_of_its_oxygens_on_Hf": 0.67}}, "Si_O_Si_bridges": 40, "oxygens_on_one_Si": 16, "O_O_bonds": 0}, "structure_from_the_learned_potentials": {"cell_angstrom": [10.5, 10.5, 29.0], "elements": "O O Si O O O O O O Si Si O Si Si Si O O O Si O O O Si O O O Si Si O O Si O O O Si O Si O O Si O O O O O Si O Si O Si Si O O Si Si Si O O O O O Si O O O O Si Si O O O O Hf O O Hf Hf O O Hf O O O Hf O O O O O O O O O Hf O O O Hf Hf O O Hf O Hf O O Hf O Hf O Hf O O O Hf O Hf Hf O O O O O Hf Hf O Hf Hf Hf Hf O O O O O O Hf O O O O Hf O O O O O Pr O O Ge O Ge O O Ge Ge O O O O O Ge O Ge Pr O", "tags": "01111011100000101111101111100001011011100010001001100011011011101101010121122121111122211211222211222111122221212111122222112112111111221122222211111111111111111111111", "positions_angstrom": [[4.499, 5.243, 7.975], [1.839, 2.409, 9.711], [0.422, 6.488, 16.181], [7.595, 0.794, 17.594], [2.732, 8.475, 11.91], [5.368, 9.921, 7.805], [6.641, 6.296, 12.648], [9.343, 0.396, 9.487], [9.642, 6.14, 10.67], [0.792, 3.009, 8.626], [7.914, 2.068, 6.351], [8.447, 5.785, 8.485], [2.76, 0.124, 5.611], [0.438, 2.083, 5.841], [8.726, 6.887, 9.59], [2.792, 8.955, 5.198], [1.194, 5.471, 11.97], [9.438, 8.248, 9.05], [10.138, 5.86, 12.157], [7.38, 7.414, 10.255], [0.785, 9.362, 10.498], [0.823, 3.657, 5.456], [3.727, 8.256, 10.645], [6.054, 0.891, 9.843], [8.895, 9.29, 11.496], [7.985, 1.987, 11.153], [1.605, 1.877, 11.241], [3.788, 9.513, 7.998], [1.086, 4.467, 7.907], [6.609, 2.054, 5.346], [2.963, 7.455, 6.028], [5.595, 5.585, 10.38], [4.731, 3.863, 5.721], [1.715, 5.714, 15.543], [4.192, 5.531, 9.574], [4.02, 1.155, 5.192], [2.471, 4.521, 11.942], [10.074, 7.178, 13.078], [5.183, 8.09, 11.295], [8.201, 5.135, 7.028], [9.337, 1.757, 5.598], [6.716, 5.608, 6.459], [0.026, 1.596, 11.469], [8.079, 3.522, 7.055], [2.84, 0.066, 7.23], [6.01, 0.874, 8.221], [3.301, 4.536, 10.545], [5.057, 2.26, 5.879], [9.622, 5.495, 6.257], [9.355, 1.778, 10.358], [6.469, 1.378, 11.355], [3.342, 8.028, 7.505], [1.396, 0.926, 5.151], [5.08, 5.308, 6.446], [1.632, 9.645, 11.857], [5.638, 8.777, 16.887], [7.493, 1.018, 7.542], [2.399, 0.556, 11.688], [3.324, 4.852, 13.319], [1.676, 6.366, 6.045], [3.391, 6.913, 9.813], [6.235, 6.858, 11.228], [9.838, 3.01, 9.401], [4.261, 6.503, 5.648], [3.573, 9.492, 9.608], [0.219, 6.33, 17.786], [0.707, 5.04, 6.395], [9.73, 9.455, 10.09], [0.707, 1.94, 7.423], [2.067, 3.008, 12.26], [5.08, 1.998, 7.492], [6.494, 0.136, 12.502], [9.112, 4.789, 22.31], [6.835, 8.742, 18.034], [8.374, 9.112, 14.248], [3.861, 2.202, 23.416], [7.361, 2.203, 23.418], [0.624, 8.092, 15.909], [5.61, 6.152, 23.791], [7.312, 0.744, 19.592], [2.003, 7.53, 19.829], [8.975, 7.682, 19.894], [9.567, 4.787, 19.925], [0.232, 2.42, 16.611], [0.357, 8.926, 22.034], [9.114, 3.347, 23.84], [3.86, 8.925, 22.031], [6.343, 3.814, 17.374], [7.387, 2.66, 19.64], [3.865, 6.203, 21.832], [7.907, 1.166, 14.853], [10.45, 3.352, 14.902], [7.355, 8.924, 22.033], [9.105, 10.038, 22.317], [7.359, 6.205, 21.832], [9.106, 0.903, 23.79], [4.039, 6.128, 18.453], [0.199, 6.791, 19.692], [5.608, 10.042, 22.32], [7.365, 3.675, 22.024], [2.11, 3.345, 23.834], [0.567, 0.369, 19.587], [2.533, 2.813, 15.486], [5.436, 5.605, 17.124], [0.337, 9.375, 18.246], [0.361, 6.206, 21.831], [5.613, 4.791, 22.309], [5.61, 0.906, 23.797], [0.358, 7.448, 23.42], [5.275, 2.128, 14.879], [3.859, 7.449, 23.42], [8.828, 3.16, 16.964], [9.105, 8.593, 23.845], [5.636, 5.116, 20.258], [0.784, 3.493, 19.526], [0.11, 0.445, 16.056], [7.083, 7.098, 19.895], [0.359, 2.202, 23.414], [2.109, 6.15, 23.787], [3.863, 3.674, 22.022], [2.109, 0.903, 23.787], [0.357, 0.954, 21.831], [7.244, 5.966, 18.269], [8.045, 4.07, 18.531], [7.356, 7.449, 23.421], [5.447, 8.015, 20.31], [1.635, 9.825, 16.555], [2.109, 10.037, 22.315], [6.85, 2.182, 16.257], [3.679, 8.454, 19.595], [5.381, 0.229, 19.926], [9.077, 10.372, 20.176], [1.233, 3.751, 17.687], [1.921, 2.032, 20.136], [3.867, 0.954, 21.833], [2.109, 8.592, 23.843], [3.687, 1.344, 19.24], [10.158, 1.953, 18.759], [7.356, 0.955, 21.834], [0.361, 3.675, 22.02], [5.606, 8.596, 23.849], [2.113, 4.789, 22.309], [9.109, 6.152, 23.789], [5.612, 3.349, 23.835], [4.159, 8.989, 17.651], [2.18, 4.902, 20.196], [5.663, 7.311, 16.202], [5.814, 4.254, 13.259], [4.727, 1.453, 17.319], [9.517, 5.93, 15.536], [7.046, 10.357, 14.139], [4.451, 4.822, 15.593], [9.603, 8.831, 13.02], [4.06, 3.268, 19.112], [0.645, 9.664, 13.161], [2.838, 4.508, 15.042], [3.947, 4.878, 19.731], [5.55, 2.553, 11.871], [2.102, 0.81, 17.898], [2.494, 10.066, 20.14], [6.099, 9.796, 15.623], [9.246, 4.73, 12.888], [9.132, 4.442, 14.634], [7.479, 3.925, 14.881], [3.864, 1.575, 15.778], [8.858, 9.381, 16.872], [3.032, 0.112, 15.357]]}, "structure_after_r2SCAN": {"cell_angstrom": [10.5, 10.5, 29.0], "elements": "O O Si O O O O O O Si Si O Si Si Si O O O Si O O O Si O O O Si Si O O Si O O O Si O Si O O Si O O O O O Si O Si O Si Si O O Si Si Si O O O O O Si O O O O Si Si O O O O Hf O O Hf Hf O O Hf O O O Hf O O O O O O O O O Hf O O O Hf Hf O O Hf O Hf O O Hf O Hf O Hf O O O Hf O Hf Hf O O O O O Hf Hf O Hf Hf Hf Hf O O O O O O Hf O O O O Hf O O O O O Pr O O Ge O Ge O O Ge Ge O O O O O Ge O Ge Pr O", "tags": "01111011100000101111101111100001011011100010001001100011011011101101010121122121111122211211222211222111122221212111122222112112111111221122222211111111111111111111111", "positions_angstrom": [[4.499, 5.243, 7.975], [1.857, 2.437, 9.689], [0.956, 6.991, 15.958], [8.189, 1.43, 17.387], [2.794, 8.587, 11.911], [5.368, 9.921, 7.805], [7.007, 6.559, 12.468], [9.368, 0.477, 9.51], [9.655, 6.36, 10.632], [0.792, 3.009, 8.626], [7.914, 2.068, 6.351], [8.447, 5.785, 8.485], [2.76, 0.124, 5.611], [0.438, 2.083, 5.841], [8.768, 7.004, 9.468], [2.792, 8.955, 5.198], [1.424, 5.688, 11.648], [9.542, 8.342, 8.933], [10.392, 6.046, 12.006], [7.364, 7.598, 9.959], [0.862, 9.478, 10.443], [0.823, 3.657, 5.456], [3.787, 8.322, 10.66], [6.085, 0.93, 9.826], [8.97, 9.266, 11.426], [8.013, 2.156, 11.104], [1.644, 1.995, 11.244], [3.788, 9.513, 7.998], [1.086, 4.467, 7.907], [6.609, 2.054, 5.346], [2.963, 7.455, 6.028], [5.677, 5.702, 10.426], [4.731, 3.863, 5.721], [2.277, 6.364, 15.211], [4.294, 5.587, 9.559], [4.02, 1.155, 5.192], [2.621, 4.636, 11.776], [10.394, 7.328, 12.999], [5.264, 8.218, 11.274], [8.201, 5.135, 7.028], [9.337, 1.757, 5.598], [6.716, 5.608, 6.459], [0.063, 1.711, 11.485], [8.079, 3.522, 7.055], [2.84, 0.066, 7.23], [6.01, 0.874, 8.221], [3.431, 4.495, 10.386], [5.057, 2.26, 5.879], [9.622, 5.495, 6.257], [9.394, 1.864, 10.369], [6.498, 1.547, 11.276], [3.342, 8.028, 7.505], [1.396, 0.926, 5.151], [5.08, 5.308, 6.446], [1.715, 9.774, 11.8], [5.963, 9.26, 16.565], [7.493, 1.018, 7.542], [2.474, 0.688, 11.663], [3.593, 5.05, 13.039], [1.676, 6.366, 6.045], [3.478, 6.952, 9.859], [6.381, 7.061, 11.11], [9.853, 3.074, 9.388], [4.261, 6.503, 5.648], [3.576, 9.527, 9.601], [1.03, 6.929, 17.594], [0.707, 5.04, 6.395], [9.804, 9.516, 10.028], [0.707, 1.94, 7.423], [2.109, 3.184, 12.193], [5.08, 1.998, 7.492], [6.619, 0.34, 12.435], [9.804, 5.816, 21.969], [7.25, 9.189, 17.576], [8.542, 9.262, 14.192], [4.552, 3.229, 23.075], [8.052, 3.23, 23.077], [0.949, 8.626, 15.719], [6.301, 7.178, 23.45], [8.006, 1.731, 19.351], [2.744, 8.291, 19.613], [9.441, 8.571, 19.281], [10.213, 5.702, 19.542], [1.088, 2.929, 16.352], [1.048, 9.952, 21.693], [9.805, 4.374, 23.499], [4.552, 9.952, 21.69], [7.068, 4.345, 16.977], [8.169, 3.63, 19.27], [4.556, 7.23, 21.491], [8.4, 1.317, 14.69], [11.331, 3.957, 14.642], [8.046, 9.951, 21.692], [9.797, 11.064, 21.976], [8.05, 7.232, 21.491], [9.798, 1.93, 23.449], [4.719, 6.585, 17.918], [0.826, 7.922, 19.274], [6.3, 11.068, 21.979], [8.057, 4.702, 21.683], [2.801, 4.371, 23.493], [1.209, 1.297, 19.266], [3.084, 3.198, 15.286], [6.038, 6.087, 16.584], [1.024, 9.882, 18.219], [1.052, 7.232, 21.49], [6.305, 5.818, 21.968], [6.301, 1.933, 23.456], [1.049, 8.475, 23.079], [5.8, 2.503, 14.607], [4.551, 8.476, 23.079], [9.562, 3.699, 16.373], [9.796, 9.62, 23.504], [6.306, 6.055, 19.923], [1.474, 4.504, 19.108], [0.6, 0.932, 15.926], [7.625, 7.815, 19.348], [1.05, 3.229, 23.073], [2.8, 7.176, 23.446], [4.554, 4.7, 21.681], [2.8, 1.929, 23.446], [1.048, 1.981, 21.49], [7.84, 6.578, 17.74], [8.849, 4.83, 17.96], [8.047, 8.476, 23.08], [6.165, 8.866, 20.004], [2.118, 10.282, 16.394], [2.8, 11.063, 21.974], [7.406, 2.659, 15.907], [4.338, 9.305, 19.486], [6.09, 1.099, 19.695], [9.764, 11.325, 19.854], [2.004, 4.468, 17.277], [2.551, 2.933, 19.696], [4.558, 1.981, 21.492], [2.8, 9.619, 23.502], [4.35, 2.129, 18.991], [10.787, 2.901, 18.429], [8.048, 1.982, 21.493], [1.052, 4.701, 21.679], [6.297, 9.623, 23.508], [2.804, 5.815, 21.968], [9.801, 7.178, 23.448], [6.303, 4.376, 23.494], [4.577, 9.576, 17.446], [2.978, 5.689, 19.851], [5.919, 7.863, 15.767], [6.146, 4.49, 13.001], [5.212, 2.021, 17.083], [10.051, 6.232, 15.534], [7.339, 10.633, 13.988], [4.898, 5.189, 15.206], [9.742, 8.915, 12.946], [4.966, 3.941, 18.947], [0.707, 9.864, 13.077], [3.192, 4.935, 14.799], [4.696, 5.585, 19.36], [5.566, 2.731, 11.721], [2.502, 1.522, 17.545], [3.136, 10.974, 19.843], [6.264, 10.374, 15.384], [9.666, 4.877, 12.815], [9.706, 4.675, 14.594], [7.971, 4.171, 14.531], [4.4, 1.963, 15.517], [9.304, 9.984, 16.62], [3.489, 0.531, 15.162]]}, "notes_on_the_results": {"known_limit": "Where our DFT code holds a lanthanide's 4f shell in the core, it uses pslibrary's PAW files with an added f projector. That projector was set by agreement with VASP, so a repeat in VASP isn't wholly independent. "}, "run_times": ["melt and quench of 2 cells with the learned potential PET-MAD, 64 runs (167 atoms): 2,354 to 7,652 s each on 4 vCPUs (AMD EPYC, Intel Xeon).", "r²SCAN relaxation in our DFT code, 128 runs (167 atoms): 115 to 1,089 s each on 16 vCPUs (AMD EPYC, Intel Xeon).", "HSE06 single point in our DFT code, 4 runs (167 atoms): 449 to 905 s each on 16 vCPUs (AMD EPYC, Intel Xeon)."]}